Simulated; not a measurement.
{"formula": "BaIrIn2", "space_group": "Cmcm", "property": "surface energy and work function", "of": {"face": "(1 0 0)", "termination": "BaIrIn2, with BaIrIn2 at 2.24 Å beneath it as cut"}, "method": {"name": "r²SCAN on a slab", "program": "dft", "known_error": "In our r²SCAN tests, work functions were 0.2 eV too low on average and up to 0.7 (37 faces of 16 crystals), and five elements' mean surface energies within 21% of measurement; compounds' are untested."}, "notes": ["The surface stress is rough: in our test on one face of a metal, it went from 0.8 to 1.9 N/m with the mesh and the thickness.", "The cut breaks 17.0 Ba–In (3.59 to 3.74 Å), 8.5 Ir–In (2.79 Å), 4.3 Ba–Ir (3.50 Å) and 4.3 In–In (3.09 Å) bonds per nm², for the two new faces together.", "The slab is bare and stoichiometric. A learned potential (PET-OMat) chose its cut and starting positions, from which r²SCAN relaxed it. A reconstruction may have been missed, and no other thickness was tried.", "The values leave out spin–orbit coupling."], "values": {"surface_energy_J_per_m2": 0.94, "work_function_eV": 3.4, "tensile_surface_stress_averaged_over_directions_N_per_m": 0.6, "outer_atoms_move_out_from_slab_middle_A": {"Ba": 0.06, "Ir": -0.31, "In": -0.01}}, "structure": {"cell": {"a": 4.476, "b": 11.678, "c": 8.054}, "sites": [["Ba", "4c", 0, 0.0513, 0.25], ["Ir", "4c", 0, 0.7816, 0.25], ["In", "8f", 0, 0.3327, 0.0559]], "relaxed_in": "r²SCAN", "starting_structure": "a measured one from the Crystallography Open Database", "slab": {"atoms": 40, "thickness_A": 11.2, "surface_cell": {"a": 8.05, "b": 11.68, "gamma": 90.0}}}, "ground_state": {"method": "r²SCAN", "program": "dft", "energy_above_hull_meV_per_atom": 0, "magnetic_order": "none"}, "run_times": {"this_property": ["The learned potential PET-OMat, first guess at the structure, which DFT may not use (8 atoms): 8 s on 4 vCPUs (Intel Xeon).", "The learned potential PET-OMat, screening and relaxations of candidate slabs, 3 runs (at most 112 atoms): from 26 s (1 face) to 2.5 min (13 faces) on 16 vCPUs (AMD EPYC), summing to 3.6 min.", "r²SCAN relaxation in a fixed cell, 3 runs (cell with vacuum): from 45 s (24 atoms, 45 k-points, 6 steps) to 78 s (40 atoms, 20 k-points, 7 steps) on 16 vCPUs, summing to 3.0 min.", "r²SCAN single point, 6 runs: from 20 s (8 atoms, 1,092 k-points) to 59 s (8 atoms, 1,015 k-points) on 16 vCPUs (AMD EPYC), summing to 3.5 min.", "Together these used 2.7 vCPU-hours.", "These runs were for 3 cuts of its faces together."]}}